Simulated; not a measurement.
{"formula": "Mn2PS6", "space_group": "P-31m", "property": "magnetic ground state among collinear orders", "method": {"name": "r²SCAN+rVV10", "program": "dft", "known_error": "On insulators without a U in our tests, it told rightly whether a magnet has a net moment or is an antiferromagnet in 124 of 135, missed measured ordered moments by 0.4 μB on average, and gave an order to 9 of 22 that really have none. Its competing phases and elements may have used one too. Put on one zero, their energies agreed within 0.13 meV per atom in nine of ten, but about one magnetic run in fifty ended in another state."}, "notes": ["The moments are spins alone, and a site's is that within a sphere whose radius is about 0.4 of its atom's shortest bond.", "Without a U, the gap in r²SCAN+rVV10 of a compound with moments on an open d shell can be several times too narrow."], "caution": "Some of these results are doubtful; see the notes after them.", "values": {"magnetic_order": "antiferromagnetic", "kind_of_order_is_decided_in_this_method": true, "net_moment_μB_per_formula_unit": 0.0, "site_moments_μB": {"Mn": [2.7, -2.7], "P": [0.05, -0.05], "S": [0.08, -0.08]}, "list_of_orders": [{"order": "the ground state's order (spins opposed in none of the Mn–Mn pairs at 3.32 Å, all at 5.66 Å and none at 6.65 Å)", "energy_meV_per_magnetic_atom": -3.0}, {"order": "parallel spins", "energy_meV_per_magnetic_atom": 0}, {"order": "spins opposed in 1/3 of the Mn–Mn pairs at 3.32 Å, all at 5.66 Å and 2/3 at 6.65 Å", "energy_meV_per_magnetic_atom": 93}, {"order": "spins opposed in 2/3 of the Mn–Mn pairs at 3.32 Å, all at 5.66 Å and none at 6.65 Å", "energy_meV_per_magnetic_atom": 114}, {"order": "spins opposed in all of the Mn–Mn pairs at 3.32 Å, all at 5.66 Å and all at 6.65 Å", "energy_meV_per_magnetic_atom": 178}]}, "structure": {"cell": {"a": 5.755, "c": 5.648}, "sites": [["Mn", "2c", "1/3", "2/3", 0], ["P", "1a", 0, 0, 0], ["S", "6k", 0.3266, 0, 0.2267]], "relaxed_in": "r²SCAN+rVV10", "starting_structure": "a calculated one from the Alexandria database"}, "ground_state": {"method": "r²SCAN+rVV10", "program": "dft", "energy_above_hull_meV_per_atom": 34}, "notes_on_the_results": {"notes": ["By their coarse meshes of k-points, the list's energies can be several meV off.", "Spins are parallel out to 3.32 Å, and opposed in all of the Mn–Mn pairs at 5.65 Å and in none at 5.76 Å. The spins form alternating (001) layers, 5.6 Å apart.", "This is the lowest state found from 20 collinear starts. The list's distances and energies, per Mn, are from rougher runs with fewer k-points, on the structure relaxed from parallel spins. With the two compared states relaxed and with the full k-points, this state lies 3.0 meV per Mn below parallel spins. The list leaves out further states, from +115 up. In the list, the states at 0, +114 and +178 are metals."]}}